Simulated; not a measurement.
{"property": "how strain changes a hop's barrier", "host": "bcc Mo", "formula": "Mo", "defect": "an interstitial C", "symbol": "C_i", "method": "Plane-wave PAW DFT, in a supercell of 128 sites with 4×4×4 k-points, Methfessel–Paxton smearing of 0.2 eV and the defect's own symmetry, at 0 K and without vibrations, dispersion or spin–orbit coupling. The starts are the lowest form and the highest saddle of the lowest path for long-range travel that a search with elastic bands had found in r²SCAN, without strain and with an older build. PBEsol relaxed the atoms to 0.005 eV/Å without strain, and to 0.01 at each strain of the series. The saddle, to twice those forces, came from a minimum-mode search on 2×2×2 k-points that tested its curvature and order once but not its ends, and was mostly followed by relaxations across that mode and our own Newton steps along it. r²SCAN and RPBE each moved the atoms again, without strain. Each method has its own lattice and elastic constants, and its cutoff's middle is 390 eV in PBEsol, 450 eV in r²SCAN and 390 eV in RPBE. Each relaxed cell was searched for lower electronic states of that symmetry. A strained one starts from the unstrained structure and magnetic order, so another form may come lower under strain. Dipoles come from the stress less the perfect supercell's, averaged over the defect's own symmetry.", "known_error": "This kind missed its check against measurements. The main methods missed five measured migration volumes, all small and four of them in metals, by 93% of their mean size on average, and one in its sign. PBEsol came within 15% on average of ten activation volumes of diffusion in Cu, Ag, Au and Al, but those are mostly the vacancy's formation. Five interstitials' anisotropies at rest in bcc metals came within 4% on average, though four were measured only as one range. No compound or saddle's anisotropy was checked. The k-mesh suits the barrier and the migration volume, in which its error mostly cancels, but is coarse for each state's own relaxation volume and dipole. ", "definitions": "Strain and stress are positive in tension. The conventional cell's a lies along x and its b in the plane of x and y, and tensors are listed as xx, yy, zz, yz, xz and xy. The elastic dipole is minus the formation energy's slope in the strain, with the atoms' chemical potentials fixed. The relaxation volume is that energy's slope in the pressure, where 1 Å³ is 6.24 meV/GPa. It's the crystal's change of volume at a fixed number of sites. An atom's listed neighbours are only its nearest, and may leave out bonds that are over about a tenth longer. The barrier is the saddle's energy over the lowest form's, which needn't lie beside it, and leaves out the defect's formation. The migration dipole is the saddle's less the mean over the lowest form's orientations, and a positive migration volume means that pressure raises the barrier. Under biaxial strain the crystal is a film on the named plane with a free face, and under uniaxial stress a bar along the named direction with free sides, both by linear elasticity. Slopes are for the printed orientation under each equivalent plane or direction. The series takes at each sign the one that lowers the energy most, as if the defect could turn, and does so for the form and the saddle separately, so it gives the easiest copy of this hop, which needn't be enough for long-range travel. The barrier's slopes hold only while a strain splits the lowest form's orientations by less than kT.", "notes": [], "host_crystal": {"space_group": "Im-3m", "a_b_c_Å": {"PBEsol": [3.13, 3.13, 3.13], "r²SCAN": [3.151, 3.151, 3.151], "RPBE": [3.175, 3.175, 3.175]}, "volume_per_atom_Å3": {"PBEsol": 15.33, "r²SCAN": 15.64, "RPBE": 16.0}, "bulk_modulus_GPa": {"PBEsol": 280, "r²SCAN": 272, "RPBE": 249}, "elastic_constants_in_PBEsol_GPa": {"C11": 498, "C12": 171, "C44": 106}}, "lowest_form": {"structure_in_PBEsol": {"point_group_within_0.04_Å": "4/mmm", "in_words": "One C lies between the sites, with 2 Mo at 1.94 Å and 4 Mo at 2.16 Å. The host's other largest moves are Mo by 0.38 Å and Mo by 0.38 Å.", "nearest_atoms_Å": ["C 0.00 0.00 0.00", "Mo 0.00 1.94 0.00", "Mo 0.00 -1.94 0.00", "Mo 1.53 0.00 1.53", "Mo -1.53 0.00 1.53", "Mo -1.53 0.00 -1.53", "Mo 1.53 0.00 -1.53"]}, "Bader_charges_and_volumes_in_PBEsol": "C -1.44 e and 8.4 Å³", "elastic_dipole_eV": {"PBEsol": [8.3, 26.1, 8.3, 0.0, 0.0, 0.0], "r²SCAN": [8.4, 26.7, 8.4, 0.0, 0.0, 0.0], "RPBE": [7.7, 24.8, 7.7, 0.0, 0.0, 0.0]}, "relaxation_volume_Å3": {"PBEsol": 8.1, "r²SCAN": 8.5, "RPBE": 8.6}}, "saddle": {"structure_in_PBEsol": {"point_group_within_0.04_Å": "-42m", "in_words": "One C lies between the sites, with 4 Mo at 1.98 Å.", "nearest_atoms_Å": ["C 0.00 0.00 0.00", "Mo 1.81 0.00 0.80", "Mo -1.81 0.00 0.80", "Mo 0.00 1.81 -0.80", "Mo 0.00 -1.81 -0.80"]}, "Bader_charges_and_volumes_in_PBEsol": "C -1.28 e and 8.8 Å³", "elastic_dipole_eV": {"PBEsol": [20.5, 20.5, 6.5, 0.0, 0.0, 0.0], "r²SCAN": [21.0, 21.0, 6.9, 0.0, 0.0, 0.0], "RPBE": [19.5, 19.5, 6.5, 0.0, 0.0, 0.0]}, "relaxation_volume_Å3": {"PBEsol": 9.1, "r²SCAN": 9.6, "RPBE": 9.8}}, "hop": {"largest_moves_between_its_ends": "C by (0.0, 0.0, 1.6) Å", "barrier_eV": {"PBEsol": 1.34, "r²SCAN": 1.32, "RPBE": 1.25}, "migration_dipole_eV": {"PBEsol": [6.3, 6.3, -7.7, 0.0, 0.0, 0.0], "r²SCAN": [6.4, 6.4, -7.7, 0.0, 0.0, 0.0], "RPBE": [6.1, 6.1, -6.9, 0.0, 0.0, 0.0]}, "migration_volume_Å3": {"PBEsol": 0.9, "r²SCAN": 1.0, "RPBE": 1.1}, "slopes_of_the_barrier": {"meV_per_%_of_biaxial_strain": {"(1 1 0), (1 -1 0)": {"PBEsol": 72, "r²SCAN": 69, "RPBE": 62}, "(1 0 -1), (1 0 1), (0 1 -1), (0 1 1)": {"PBEsol": -62, "r²SCAN": -64, "RPBE": -61}}, "meV_per_%_of_strain_under_uniaxial_stress": {"[1 0 0], [0 1 0]": {"PBEsol": -66, "r²SCAN": -67, "RPBE": -63}, "[0 0 1]": {"PBEsol": 110, "r²SCAN": 108, "RPBE": 99}}}, "classical_rates_with_an_assumed_prefactor_of_1e13_per_s": {"at_400_°C": {"log10_of_hops_per_s": {"PBEsol": 3.0, "r²SCAN": 3.1, "RPBE": 3.6}, "factor_at_1_GPa_of_pressure": {"PBEsol": 0.91, "r²SCAN": 0.9, "RPBE": 0.88}, "range_of_the_methods_in_decades": 0.7}}}, "agreement_of_the_methods": "Each of the defect's volumes and slopes has 3 methods. Of the 7 that aren't close to zero, they agree on every sign, and their range is a median 7% of the largest size.", "series_in_PBEsol": {"hydrostatic_pressure": {"volume_change_%": [-1.5, 0.0, 1.5], "pressure_GPa": [4.34, 0.0, -4.06], "lowest_form": {"mean_distance_from_C_to_its_6_nearest_Mo_Å": [2.076, 2.085, 2.093]}, "saddle": {"mean_distance_from_C_to_its_4_nearest_Mo_Å": [1.97, 1.977, 1.985]}, "barrier_eV": [1.363, 1.34, 1.315]}, "biaxial_strain_on_(1 1 0)_unless_another_is_named": {"strain_%": [-2.0, -1.0, 0.0, 1.0, 2.0], "stress_GPa": [-10.17, -4.84, 0.0, 4.36, 8.28], "volume_change_per_unit_strain": 1.09, "lowest_form": {"plane": ["(1 1 0)", "(1 1 0)", null, "(1 0 -1)", "(1 0 -1)"], "mean_distance_from_C_to_its_6_nearest_Mo_Å": [2.071, 2.078, 2.085, 2.089, 2.094]}, "saddle": {"plane": ["(1 1 0)", "(1 1 0)", null, "(1 0 -1)", "(1 0 -1)"], "mean_distance_from_C_to_its_4_nearest_Mo_Å": [1.976, 1.976, 1.977, 1.986, 1.995]}, "barrier_eV": [1.298, 1.322, 1.34, 1.379, 1.399]}, "uniaxial_stress_along_[1 0 0]_unless_another_is_named": {"strain_%": [-1.0, 0.0, 1.0], "stress_GPa": [-4.2, 0.0, 4.0], "volume_change_per_unit_strain": 0.49, "lowest_form": {"direction": ["[1 0 0]", null, "[0 1 0]"], "mean_distance_from_C_to_its_6_nearest_Mo_Å": [2.081, 2.085, 2.085]}, "saddle": {"direction": ["[0 0 1]", null, "[1 0 0]"], "mean_distance_from_C_to_its_4_nearest_Mo_Å": [1.98, 1.977, 1.982]}, "barrier_eV": [1.302, 1.34, 1.424]}}, "run_times": ["PBEsol relaxation and search for lower states of the perfect supercell, in the DFT code (128 atoms): 115 s on 32 vCPUs (AMD EPYC).", "PBEsol relaxation and search for lower states, in the DFT code (129 atoms): 631 s on 32 vCPUs (AMD EPYC).", "PBEsol relaxations and searches for lower states under strain of the perfect supercell, in the DFT code, 6 runs (128 atoms): 146 to 934 s each on 32 vCPUs (AMD EPYC).", "PBEsol relaxations and searches for lower states under strain, in the DFT code, 3 runs (129 atoms): 805 to 1,902 s each on 32 vCPUs (AMD EPYC).", "PBEsol saddle search, in the DFT code (129 atoms): 612 s on 32 vCPUs (AMD EPYC).", "PBEsol saddle search and search for lower states, in the DFT code (129 atoms): 396 s on 32 vCPUs (AMD EPYC).", "PBEsol saddle searches and searches for lower states under strain, in the DFT code, 3 runs (129 atoms): 760 to 1,887 s each on 32 vCPUs (AMD EPYC).", "r²SCAN relaxation and search for lower states of the perfect supercell, in the DFT code (128 atoms): 70 s on 32 vCPUs (AMD EPYC).", "r²SCAN relaxation and search for lower states, in the DFT code (129 atoms): 430 s on 32 vCPUs (AMD EPYC).", "r²SCAN saddle search and search for lower states, in the DFT code (129 atoms): 320 s on 32 vCPUs (AMD EPYC).", "RPBE relaxation and search for lower states of the perfect supercell, in the DFT code (128 atoms): 49 s on 32 vCPUs (AMD EPYC).", "RPBE relaxation and search for lower states, in the DFT code (129 atoms): 202 s on 32 vCPUs (AMD EPYC).", "RPBE saddle search and search for lower states, in the DFT code (129 atoms): 192 s on 32 vCPUs (AMD EPYC)."]}